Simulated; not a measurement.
{"formula": "Ti3VIr2", "space_group": "P-3m1", "property": "relaxed structure and formation energy", "method": {"name": "r²SCAN", "program": "dft", "known_error": "On magnetic metals in our tests, it missed measured formation enthalpies by 0.08 eV per atom and volumes by 2% on average. Its competing phases and elements may have used one too. Put on one zero, their energies agreed within 0.13 meV per atom in nine of ten, but about one magnetic run in fifty ended in another state."}, "notes": ["A learned potential took the relaxation's first steps, and DFT finished it. No distortion of lower symmetry was looked for, except any that an order of spins or orbitals brings, so the crystal may be unstable against one.", "The values with spin–orbit coupling rest on a further run, with no atom moved and the spins started along c. All the others leave it out.", "The hull is built from a list of measured and predicted phases of these elements, in the same method. Most of those were relaxed by a learned potential and then loosely by DFT, which in a few left the potential's cell as it was.", "In our tests the cohesive energies of 22 transition metals missed by 0.4 eV per atom on average, and a compound carries its elements' errors in proportion.", "The states at the Fermi level are averaged over about 0.1 eV.", "A label such as Ti1 counts that element's sites, in the structure's order.", "The formation energy is relative to ω-Ti (lower in r²SCAN than its usual form), bcc V and fcc Ir.", "Our list of phases has no other structure of this formula, so none was compared.", "r²SCAN can give a metal moments that are too large, or that the real one lacks, and can choose the wrong order."], "structure": {"cell": {"a": 4.384, "c": 5.315}, "sites": [["Ti", "1a", 0, 0, 0], ["Ti", "2d", "1/3", "2/3", 0.3365], ["V", "1b", 0, 0, 0.5], ["Ir", "2d", "1/3", "2/3", 0.8302]], "relaxed_in": "r²SCAN", "before_relaxation": {"source": "a guess, made by putting other elements into another crystal's structure, and relaxing or resizing it with learned potentials", "space_group": "P-3m1", "cell": {"a": 4.368, "c": 5.334}, "sites": [["Ti", "1a", 0, 0, 0], ["Ti", "2d", "1/3", "2/3", 0.3371], ["V", "1b", 0, 0, 0.5], ["Ir", "2d", "1/3", "2/3", 0.8315]]}}, "values": {"formation_energy_eV_per_atom": -0.8, "energy_above_hull_meV_per_atom": 0, "cohesive_energy_eV_per_atom": 6.3, "band_gap_eV": 0.0, "states_at_fermi_level_per_eV_per_atom": 0.61, "unenhanced_sommerfeld_coefficient_mJ_per_K2_per_mol_of_atoms": 1.44, "density_g_per_cm3": 10.87, "volume_Å3_per_atom": 14.75, "magnetic_order": "ferromagnetic", "kind_of_order_is_decided_in_this_method": true, "net_moment_μB_per_formula_unit": 0.98, "formation_energy_with_spin_orbit_eV_per_atom": -0.8, "band_gap_with_spin_orbit_eV": 0.0, "states_at_fermi_level_with_spin_orbit_per_eV_per_atom": 0.61, "dimensions_of_bonding": 3, "is_polar": false, "nearest_neighbours_Å": {"Ti–Ir": 2.62, "Ti–V": 2.66}, "neighbours": {"Ti1": "2 V at 2.66 Å, 6 Ir at 2.69 Å and 6 Ti at 3.10 Å", "Ti2": "5 Ir (1 at 2.62, 3 at 2.68 and 1 at 2.69 Å), 3 V at 2.68 Å and 6 Ti (3 at 3.07 and 3 at 3.10 Å)", "V": "8 Ti (2 at 2.66 and 6 at 2.68 Å) and 6 Ir at 3.08 Å", "Ir": "8 Ti (1 at 2.62, 3 at 2.68 and 4 at 2.69 Å), 3 V at 3.08 Å and 3 Ir at 3.11 Å"}, "lowest_mixture_of_other_formulas": [{"formula": "Ti4VIr3", "space_group": "I4/mmm", "share_of_atoms": 0.667, "formation_energy_eV_per_atom": -0.834, "structure_is_by_analogy": true}, {"formula": "Ti2VIr", "space_group": "Fm-3m", "share_of_atoms": 0.333, "formation_energy_eV_per_atom": -0.667, "structure_is_from": "the Materials Project"}], "energy_above_that_mixture_meV_per_atom": -21}, "notes_on_the_results": {"notes": ["The relaxed crystal is itself among the listed phases, one built by analogy with a form of Ti₃NbAl₂."]}, "run_times": {"relaxation_and_ground_state": ["The learned potential PET-OMat, first guess at the structure, which DFT may not use (6 atoms): 14 s on 4 vCPUs (Intel Xeon).", "r²SCAN single point, 8 runs: from 7 s (6 atoms, 486 k-points, light settings) to 24 s (6 atoms, 1,152 k-points, spin-polarised) on 4 vCPUs (AMD EPYC), summing to 2.0 min.", "r²SCAN single point, 5 runs (spin-polarised): from 15 s (24 atoms, 162 k-points, light settings) to 49 s (24 atoms, 288 k-points) on 16 vCPUs (AMD EPYC), summing to 2.2 min.", "r²SCAN relaxation, 3 runs (spin-polarised): from 11 s (6 atoms, 525 k-points, 5 steps) to 48 s (24 atoms, 288 k-points, 4 steps) on 16 vCPUs (AMD EPYC), summing to 76 s.", "r²SCAN single point with band energies (6 atoms, 1,152 k-points, bands at 250 k-points, spin-polarised): 14 s on 16 vCPUs (AMD EPYC).", "r²SCAN single point with density of states (6 atoms, 288 k-points, 2,304-point k-mesh for the density of states, spin-polarised): 15 s on 16 vCPUs (AMD EPYC).", "r²SCAN+SOC single point with density of states (6 atoms, 288 k-points, 2,304-point k-mesh for the density of states): 45 s on 16 vCPUs (AMD EPYC).", "Together these used 85 vCPU-minutes."]}}